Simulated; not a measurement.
{"formula": "AgBi2F8", "space_group": "C2/m", "property": "Bader charges", "method": {"name": "r²SCAN, with Bader's analysis of the density", "program": "our DFT code", "known_error": "In our tests on over 100 crystals, our DFT code's and VASP's mean charges of an element differed by 0.01 e in the median, and by about 0.3 e at most, in perchlorates, where our DFT code's match a calculation with all the electrons."}, "notes": ["A Bader charge is not an oxidation state: in a salt it's usually smaller, and in an alloy it also counts how the atoms share the space.", "Our own script averages the atoms' charges, and gives any maximum of the density on a bond between two like atoms of a non-metal or metalloid to those atoms.", "The values leave out spin–orbit coupling.", "The remaining notes are on the crystal's structure and ground state.", "r²SCAN can choose the wrong magnetic order, or give one to a crystal that really has none."], "caution": "The crystal's structure or ground state is in some doubt; see the notes after the results.", "structure": {"cell": {"a": 7.076, "b": 10.214, "c": 4.457, "beta": 108.05}, "sites": [["Ag", "2a", 0, 0, 0], ["Bi", "4h", 0, 0.308, 0.5], ["F", "4g", 0, 0.2183, 0], ["F", "4i", 0.3151, 0, 0.1731], ["F", "8j", 0.1977, 0.1392, 0.6066]], "relaxed_in": "r²SCAN", "starting_structure": "a calculated one from the Alexandria database"}, "values": {"mean_charges_e": {"Ag": 1.29, "Bi": 2.28, "F": -0.73}, "mean_basin_volumes_Å3": {"Ag": 15.5, "Bi": 16.6, "F": 13.1}}, "ground_state": {"method": "r²SCAN", "program": "our DFT code", "energy_above_hull_meV_per_atom": 80, "magnetic_order": "antiferromagnetic"}, "notes_on_the_results": {"notes": ["The remaining notes are on the crystal's structure and ground state.", "Without a U, the gap in r²SCAN of a compound with moments on an open d shell can be several times too narrow."]}, "run_times": {"this_property": ["Our DFT code, r²SCAN single point with Bader charges (22 atoms, 135 k-points, spin-polarised): 24 s on 16 vCPUs (AMD EPYC)."]}}